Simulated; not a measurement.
{"formula": "Na2S2", "space_group": "P6_3/mmc", "property": "relaxed structure and ground state", "method": {"name": "MS2", "program": "VASP 6.6.1", "in_general": "The crystal is relaxed with density functional theory in VASP, a plane-wave PAW code, using MS2, a meta-GGA functional, with spin. DFT starts from a learned potential's guess (PET-MAD or PET-OMat) where that lies near the starting structure, and from the starting structure too where the guess goes far. A few collinear magnetic orders are tried wherever a moment survives, and the relaxation keeps the starting symmetry unless such an order lowers it. All this is at 0 K, for perfectly ordered crystals, without zero-point energy, spin–orbit coupling, a Hubbard U or long-range dispersion forces. VASP gives the energies, forces and stresses, and our own optimiser moves the atoms and the cell, with the stress corrected for the finite cutoff. In our tests, runs on one structure settled in states up to 0.17 eV per atom apart, and volumes were up to 8% too small.", "caveats": ["This is β-Na₂S₂, one of its two hexagonal forms."]}, "notes": ["Its formula, as written here, counts as 2 formula units."], "structure": {"cell": {"a": 4.439, "c": 10.199}, "sites": [["Na", "2a", 0, 0, 0], ["Na", "2c", "1/3", "2/3", 0.25], ["S", "4f", "1/3", "2/3", 0.6438]], "relaxed_in": "MS2", "starting_structure": "a calculated one from the Materials Project", "before_relaxation": {"space_group": "P6_3/mmc", "cell": {"a": 4.452, "c": 10.176}, "sites": [["Na", "2a", 0, 0, 0], ["Na", "2c", "1/3", "2/3", 0.25], ["S", "4f", "1/3", "2/3", 0.6442]]}}, "values": {"volume_Å3_per_atom": 21.75, "density_g_per_cm3": 2.1, "formation_energy_eV_per_atom": -0.956, "band_gap_eV": 1.88, "least_direct_gap_eV": 1.88, "magnetic_order": "none"}, "notes_on_the_results": {"notes": ["Relaxed Na₂S₂ (its formula unit is taken as NaS): space group P6_3/mmc, 8 atoms in the primitive cell, 21.75 Å³ per atom, 2.10 g/cm³", "Neighbours: Na1 has 6 S at 2.95 Å [NaS₆ octahedron, angles 83 to 97°]. Na2 has 6 S at 2.78 Å. S has 1 S at 2.17 Å and 6 Na (3 at 2.78 and 3 at 2.95 Å). The shortest Na–Na distance is 3.62 Å.", "Formation energy: −0.956 eV per atom, from bcc Na (space group Im-3m) and orthorhombic S₈ (space group Fddd).", "Magnetism: no moments survive from a start with parallel spins.", "Band gap (MS2): 1.88 eV, direct, at Γ."]}, "run_times": {"this_calculation": ["VASP, MS2 single point, 2 runs (8 atoms): 88 s (32 k-points, spin-polarised, light settings) and 1.7 min (147 k-points) on 4 vCPUs (AMD EPYC).", "The learned potential PET-OMat, finite-difference Hessian to precondition DFT's relaxation (8 atoms): 8 s on 4 vCPUs (Intel Xeon).", "VASP, MS2 relaxation (8 atoms, 32 k-points, 3 steps): 3.2 min on 4 vCPUs (AMD EPYC).", "VASP, MS2 single point with band energies (8 atoms, 75 k-points, bands at 51 k-points): 4.8 min on 4 vCPUs (AMD EPYC).", "Together these used 45 vCPU-minutes."]}}